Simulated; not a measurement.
{"material": "amorphous P₅Te₆₀Se₃₅", "family": "selector and phase-change alloys", "design": {"base": "Te", "second": "P", "second_percent": 5, "third": "Se", "third_percent": 35, "fourth": null, "fourth_percent": 0}, "nominal_atomic_percent": {"P": 5.0, "Se": 35.0, "Te": 60.0}, "method": "One cell of this glass, which learned potentials quenched from the melt and DFT then relaxed. One cell's values scatter about the glass's. The melts were cooled under a load, which was chosen to bring six trial glasses near their measured densities. So fast a quench leaves more disorder than a real glass has, and the composition may really crystallise or unmix. VASP then calculated the cells in r²SCAN+rVV10 at one k-point, without spin. A cell counts as relaxed if no force is over 0.15 eV/Å. A learned potential proposes how the ions follow a strain or a field, and directions in which it slides are pinned. That can leave one cell's modulus a fifth too high. The moduli are Voigt's averages, an upper bound. Neighbours are counted within 0.4 Å of the sum of their covalent radii but not across four-membered rings, and their means are over the atoms. The mean bond length averages each kind of bond's median. The formation energy is from the elements' crystals and molecules, whose runs had their own cutoff and k-meshes, with no correction. The electrons' responses are plain r²SCAN's. The spectrum is of independent electrons on a finer mesh, with the empty bands raised by HSE06's shift. Tauc's line is fitted where α is 100,000 to 400,000 per cm. The index is at 1550 nm, from that spectrum alone. The index leaves out the defects' absorption, below the Tauc gap or under 0.25 eV in r²SCAN. A nearly gapless cell's index can be a fifth from the others'.", "check_against_measurements": {"summary": "Against measurements on chalcogenide films and glasses, this method's mean error, and its root-mean-square error in a change, were: density 3% low and 4% (32 cases, and 1 with no value); Young's modulus 14% low and 20% (32 cases); index 7% high and 11% (18 cases); dielectric constant κ 4% high and 24% (8 cases, and 2 with no value); Tauc gap 22% low and 29% (27 cases). Over amorphous materials of all sorts, they were 1% high and 2% for 50 bond lengths, and 1% high and 13% for 53 coordination numbers. Between like materials the Tauc gap did no better than predicting no change. There were too few cases to judge dielectric constant κ. No formation energy or thermal conductivity was compared.", "properties": {"density": {"bar": "met", "least_change_taken_as_resolved": "10%"}, "Young's modulus": {"bar": "missed, with an error in a change of 20%, against a bar of 13% and 44% for predicting no change", "least_change_taken_as_resolved": "22%"}, "refractive index": {"bar": "missed, with an error in a change of 11%, against a bar of 3.5% and 22% for predicting no change", "least_change_taken_as_resolved": "13%"}, "mean bond length": {"bar": "missed, with an error in a change of 2.7% among films, against a bar of 2% and 22% for predicting no change", "least_change_taken_as_resolved": "4%"}, "mean coordination number": {"bar": "missed, with an error in a change of 13% (15% among films), against a bar of 10% and 69% for predicting no change", "least_change_taken_as_resolved": "17%"}}, "failed": {"Tauc gap, between like materials": "an error in a change of 29%, against a bar of 9% and 24% for predicting no change"}}, "atoms_in_the_cell": {"P": 4, "Se": 35, "Te": 60}, "density_g_per_cm3": 5.207, "mean_coordination": 2.202, "mean_bond_length_angstrom": 2.646, "formation_energy_ev_per_atom": 0.093, "failures": ["It gave no elastic constants. The learned potential, which proposes the ions' moves, kept sliding into other minima."], "structure_from_the_learned_potential": {"cubic_cell_side_angstrom": 14.858, "positions_angstrom": {"P": [[10.329, 2.07, 12.114], [3.748, 10.858, 2.662], [8.003, 14.288, 13.328], [13.907, 10.147, 13.349]], "Se": [[13.835, 8.049, 14.021], [8.113, 12.698, 14.825], [10.395, 13.964, 8.515], [11.891, 11.191, 13.56], [11.488, 5.411, 9.929], [10.106, 9.055, 9.756], [11.173, 13.849, 6.289], [0.612, 11.123, 14.717], [7.477, 4.648, 3.974], [6.92, 1.185, 14.185], [9.466, 3.793, 13.327], [4.86, 9.991, 11.979], [4.998, 11.197, 4.482], [10.185, 0.134, 13.364], [10.26, 2.203, 3.174], [2.422, 9.183, 3.447], [13.864, 14.256, 0.856], [4.973, 9.97, 1.021], [14.162, 10.43, 11.206], [13.571, 3.503, 4.282], [4.061, 5.361, 4.231], [12.52, 2.269, 12.538], [5.095, 7.684, 12.615], [2.595, 12.563, 2.002], [1.731, 3.06, 8.1], [4.123, 9.828, 7.971], [7.282, 13.643, 11.404], [12.37, 14.041, 9.794], [9.056, 7.576, 13.056], [0.053, 6.965, 9.956], [10.332, 6.106, 6.479], [12.962, 8.589, 7.113], [3.967, 13.186, 13.606], [6.383, 14.002, 2.531], [4.521, 1.923, 4.446]], "Te": [[3.734, 12.996, 11.003], [0.378, 4.765, 14.333], [13.275, 5.426, 2.558], [14.535, 13.486, 13.363], [10.328, 2.294, 5.758], [2.22, 1.879, 2.551], [6.875, 2.219, 3.415], [13.983, 0.929, 6.591], [14.738, 1.977, 0.764], [10.527, 5.554, 2.093], [5.912, 4.958, 13.947], [8.964, 11.231, 10.84], [0.802, 5.961, 6.575], [8.295, 9.658, 1.782], [12.236, 11.499, 6.891], [4.777, 7.561, 2.463], [12.976, 11.073, 4.176], [8.198, 4.58, 6.467], [14.028, 14.046, 4.01], [11.18, 8.048, 11.806], [6.355, 10.463, 9.322], [4.881, 13.906, 4.592], [8.345, 10.149, 13.585], [7.493, 5.807, 9.946], [3.356, 12.241, 7.793], [11.872, 4.395, 7.564], [1.124, 1.089, 12.901], [6.743, 7.063, 6.97], [11.65, 4.052, 14.729], [1.911, 0.903, 6.654], [13.497, 1.486, 9.425], [0.482, 12.055, 7.611], [2.472, 6.103, 0.825], [7.232, 1.254, 7.136], [8.504, 13.444, 3.947], [1.914, 3.962, 12.136], [9.369, 9.938, 6.01], [7.573, 8.332, 4.592], [11.931, 8.444, 4.509], [10.46, 14.574, 2.466], [4.959, 0.615, 8.592], [1.954, 7.317, 11.634], [1.233, 4.258, 4.201], [4.711, 6.517, 10.355], [0.668, 8.664, 1.336], [2.28, 10.218, 11.353], [4.058, 3.1, 9.346], [7.597, 11.786, 7.142], [1.459, 14.552, 10.407], [1.408, 12.763, 4.962], [8.869, 1.787, 9.382], [4.046, 3.718, 0.885], [13.817, 4.773, 10.876], [10.934, 8.774, 1.604], [4.245, 0.82, 13.754], [0.579, 8.781, 6.614], [7.093, 6.649, 0.925], [7.091, 3.254, 10.941], [3.68, 6.445, 6.489], [11.893, 11.486, 1.289]]}}, "structure_relaxed_by_dft": {"cubic_cell_side_angstrom": 14.981, "positions_angstrom": {"P": [[10.6, 2.043, 12.026], [3.483, 10.998, 2.476], [8.331, 14.411, 13.199], [14.171, 10.51, 13.128]], "Se": [[14.118, 8.328, 13.626], [8.786, 12.628, 14.583], [10.554, 13.93, 8.664], [12.117, 11.453, 13.437], [11.271, 5.252, 9.748], [10.649, 9.027, 10.33], [11.273, 14.062, 6.417], [0.646, 11.481, 14.58], [7.552, 4.586, 3.918], [7.319, 0.994, 14.418], [9.837, 3.732, 13.287], [5.009, 9.354, 12.082], [4.791, 11.254, 4.331], [10.514, 0.113, 13.291], [10.453, 2.08, 3.529], [2.058, 9.456, 3.421], [14.08, 14.488, 0.956], [4.561, 10.126, 0.794], [14.686, 10.945, 11.041], [13.745, 3.73, 4.399], [4.215, 5.536, 4.219], [12.874, 1.991, 12.315], [4.496, 7.094, 12.422], [2.385, 12.796, 1.957], [1.901, 2.908, 8.762], [4.195, 10.067, 7.836], [7.501, 13.946, 11.309], [12.584, 13.88, 9.894], [8.287, 7.221, 12.623], [14.438, 7.101, 9.998], [10.496, 6.051, 6.13], [13.107, 8.593, 7.019], [4.173, 13.3, 14.028], [6.421, 14.071, 2.476], [4.584, 1.984, 4.498]], "Te": [[3.968, 12.872, 11.39], [14.764, 5.001, 14.727], [13.467, 5.673, 2.666], [0.091, 13.841, 13.458], [10.198, 2.034, 6.115], [2.458, 1.72, 2.682], [6.885, 2.173, 3.375], [14.616, 1.34, 6.635], [14.848, 1.975, 0.852], [10.833, 5.434, 1.881], [5.721, 4.329, 14.675], [9.267, 11.242, 10.892], [1.006, 5.856, 7.121], [8.235, 9.756, 1.77], [12.524, 11.769, 6.821], [4.53, 7.631, 2.435], [13.198, 11.184, 4.222], [8.309, 4.431, 6.427], [14.64, 14.911, 4.249], [10.822, 7.759, 12.465], [6.405, 10.468, 9.142], [4.838, 13.864, 4.465], [7.916, 10.641, 13.222], [7.668, 6.394, 10.273], [3.427, 12.509, 8.031], [12.128, 4.652, 7.401], [1.41, 1.42, 13.338], [7.109, 7.078, 6.99], [10.916, 3.024, 0.576], [2.439, 0.937, 7.229], [13.472, 1.283, 9.85], [0.628, 12.288, 7.602], [1.94, 6.554, 0.751], [7.246, 1.205, 7.137], [8.554, 13.38, 3.831], [1.383, 4.266, 12.496], [9.41, 10.18, 5.961], [7.837, 8.56, 4.318], [12.132, 8.618, 4.579], [10.648, 14.625, 2.685], [5.058, 0.635, 8.979], [1.399, 7.389, 11.642], [1.251, 4.67, 4.623], [3.644, 6.406, 10.08], [0.512, 8.949, 1.291], [2.474, 10.267, 11.491], [4.389, 3.241, 9.769], [7.602, 11.961, 7.114], [1.782, 14.53, 10.926], [1.398, 12.82, 4.906], [8.945, 1.909, 9.265], [3.455, 3.978, 1.305], [13.599, 4.773, 10.877], [10.882, 9.016, 1.411], [4.714, 0.772, 13.978], [0.663, 8.554, 6.73], [6.777, 6.488, 1.125], [7.341, 3.664, 10.767], [4.416, 6.487, 6.611], [12.128, 11.458, 1.039]]}}, "run_times": ["melt and quench on a learned NEP in LAMMPS, and an anneal on PET-MAD-S 1.6, 6 runs (99 to 101 atoms): 1,042 to 1,069 s each on 4 vCPUs (AMD EPYC).", "r²SCAN+rVV10 relaxation in VASP, 6 runs (99 to 101 atoms): 1,960 to 2,733 s each on 16 vCPUs (AMD EPYC, Intel Xeon).", "r²SCAN response to a field in VASP, with no result, 3 runs: 104 to 9,471 s each on 16 vCPUs (AMD EPYC, Intel Xeon).", "r²SCAN+rVV10 elastic constants in VASP, 4 runs (99 to 101 atoms): 1,108 to 2,246 s each on 16 vCPUs (AMD EPYC, Intel Xeon).", "HSE06 levels in VASP, 4 runs (99 to 101 atoms): 193 to 439 s each on 16 vCPUs (AMD EPYC, Intel Xeon).", "r²SCAN optical spectrum in VASP, 4 runs (99 to 101 atoms): 629 to 884 s each on 16 vCPUs (AMD EPYC, Intel Xeon).", "r²SCAN response to a field in VASP (101 atoms): 2,663 s on 16 vCPUs (Intel Xeon).", "r²SCAN+rVV10 force constants in VASP (101 atoms): 828 s on 16 vCPUs (Intel Xeon).", "r²SCAN+rVV10 elastic constants in VASP, with no result, 2 runs: 268 to 299 s each on 16 vCPUs (AMD EPYC, Intel Xeon)."]}